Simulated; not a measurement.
{"property": "hyperfine couplings of a paramagnetic defect, as ESR and ENDOR would see them", "host": "orthorhombic Si₂N₂O", "formula": "Si2N2O", "defect": "C on a site of N next to P on a site of Si", "symbol": "C_N–P_Si", "charge": -1, "spin_S": "1/2", "method": "Every coupling is calculated by DFT, and not measured, in the plane-wave PAW program VASP 6.6.1 (a patched build), with the tensors as in Szász, Hornos, Marsman and Gali (Phys. Rev. B 88, 075202). Each is under its method's name: the screened hybrid HSE06; DD-PBE0, an unscreened hybrid with a share of 1/ε∞ = 0.311 of exact exchange (with ε∞ from r²SCAN in our DFT code); the meta-GGA r²SCAN; or the GGA PBEsol. With less exact exchange a trapped carrier tends to spread further. The cell has 160 sites, on r²SCAN's lattice from our DFT code, with the Γ point alone, a cutoff of 400 eV and the PAW files C, N, O, P_GW and Si_GW. The starting structure and the spin came from an earlier search over sites, shapes and spins, in r²SCAN and HSE06 in our DFT code. HSE06 relaxed it at that spin, aiming at forces under 0.05 eV/Å. Each method was then made self-consistent at that one structure and spin, from HSE06's orbitals. The contact term includes VASP's perturbative term for the core's polarisation at C, N and O, which VASP finds with a GGA's potential in every method. It leaves out the frozen core's polarisation at P and Si. The calculation is scalar-relativistic, with no spin–orbit coupling, and so has no g shift and no orbital term. It has no vibrations either. Nuclear spins, moments and abundances are from EasySpin's table, after Stone (IAEA INDC(NDS)-0658 and 0650).", "lab_check": "For nuclei other than transition-metal guests' own, the method passed its check against 73 measured couplings of 45 centres: HSE06's median error in a coupling's size was 7%, with 65 within 30%. DD-PBE0's was 7%, r²SCAN's 10% and PBEsol's 19%. HSE06's median error in 16 measured quadrupole couplings' sizes was 8%, and 58 of 71 centres had the point group of their source's model. Signs weren't checked, and many of the measured values were read from abstracts or from others' tables. Another 8 measured centres have no finished calculation.", "known_error": "In tests in HSE06 on a few centres, the largest coupling of the atom with the most spin changed by up to 7% in a cell twice as large (5 centres, in SiC, AlN, Si₃N₄ and HfO₂), by up to 3% with a higher cutoff and finer grids (9 centres), and by under 1% when relaxed further (10). In the first two of those tests, weaker couplings changed by up to 11% and 6%. All of those were at the Γ point. For five more centres in smaller cells of InGaZnO₄, In₂O₃ and ZnO, three of them at a mean-value point, the higher cutoff and finer grids changed none by over 4%. In narrower gaps the spin reaches further, and the errors are larger: for Se⁺ in Si, in PBEsol, 512 sites on a mesh changed the nearest Si's coupling by about 20%, and a weaker one by over a factor of two. Each PAW file was tested on a few small radicals or free ions, against all-electron X2C in PySCF in the same functional, with the coupling's operator by our own code. Each isotope below has VASP's error in a for the worst test with s-like spin, and for the worst with pure p or d spin, whose a comes from polarisation alone, where there was such a test. Those errors are percentages of the all-electron HSE06 value, and a positive one lies on the side away from zero. With p or d spin, much of r²SCAN's and PBEsol's difference from HSE06 in a is this error in the core's treatment, so b and the atoms' spins compare the functionals more fairly. The field gradients weren't tested in that way. Quadrupole couplings of B, Zn, Ga, Ge and In may be somewhat off. Searching 61 defects again, with three times the random moves, found a lower state at 7 of their 183 stable charges (4%).", "definitions": "Couplings are for H = S·A·I, with the state's whole spin S, and include the sign of the isotope's magnetic moment. The isotropic part a is the contact term. The axial part b is half of the dipolar principal value of largest size, so an axial tensor has a + 2b along its axis and a − b across it. At g = 2, 28.0 MHz splits a line by 1 mT. Vzz is the electric field gradient's principal value of largest size, and η is |Vxx − Vyy|/|Vzz|. In the methods other than HSE06, b and Vzz are from the principal values whose axes lie nearest to HSE06's. An atom's spin is the net spin, in electrons, of all the space that is nearer to it than to any other atom, so a vacancy's is shared among its neighbours. The parts by angular momentum are those within its PAW sphere, which misses much of a diffuse orbital and can take in some of a neighbour's. Places are in Å from the defect's middle. They and the axes are in the Cartesian frame of the primitive cell below. A small v is a vacancy.", "notes": ["In the search this charge was never the lowest, at any Fermi level in the gap, so it would be seen only out of equilibrium, as after light or irradiation."], "structure_in_HSE06": {"in_words": "One C lies on a 3-fold site of N, with 1 P at 1.71 Å and 2 Si at 1.77 Å. One P lies on a 4-fold site of Si, with 1 C at 1.71 Å, 1 O at 1.74 Å and 2 N at 1.74 to 1.86 Å. Those two atoms are 1.71 Å apart.", "atoms_as_element_x_y_z_spin": ["C 0.19 -0.76 0.35 0.02", "P -0.19 0.76 -0.35 0.45", "N 0.83 1.93 0.43 0.04", "O -1.72 1.12 0.40 0.17", "Si -0.10 -0.94 2.09 0.00", "Si 1.24 -2.00 -0.35 0.00", "N 0.54 0.48 -2.04 0.20"]}, "spin_on_all_atoms_by_element": {"HSE06": {"C": 0.02, "N": 0.28, "O": 0.18, "P": 0.45, "Si": 0.07}, "DD-PBE0": {"C": 0.02, "N": 0.28, "O": 0.18, "P": 0.46, "Si": 0.06}, "r²SCAN": {"C": 0.01, "N": 0.28, "O": 0.18, "P": 0.46, "Si": 0.07}, "PBEsol": {"C": 0.02, "N": 0.29, "O": 0.18, "P": 0.42, "Si": 0.09}}, "isotopes": {"³¹P": {"I": "1/2", "γ/2π_MHz/T": 17.251, "natural_abundance_percent": 100.0, "tests_on_radicals": {"with s-like spin": {"all_electron_a_in_HSE06_MHz": 1159, "VASP's_error_percent": {"HSE06": 2, "r²SCAN": -4, "PBEsol": 3}}, "with pure p spin": {"all_electron_a_in_HSE06_MHz": 131, "VASP's_error_percent": {"HSE06": 14, "r²SCAN": -21, "PBEsol": 31}}, "VASP's_error_in_b_in_HSE06_percent": -1}}, "¹³C": {"I": "1/2", "γ/2π_MHz/T": 10.708, "natural_abundance_percent": 1.07, "tests_on_radicals": {"with s-like spin": {"all_electron_a_in_HSE06_MHz": 288, "VASP's_error_percent": {"HSE06": 1, "r²SCAN": 9, "PBEsol": 5}}, "with pure p spin": {"all_electron_a_in_HSE06_MHz": 83.2, "VASP's_error_percent": {"HSE06": 5, "r²SCAN": 40, "PBEsol": 19}}, "VASP's_error_in_b_in_HSE06_percent": 3}}, "¹⁷O": {"I": "5/2", "γ/2π_MHz/T": -5.774, "Q_barn": -0.0256, "natural_abundance_percent": 0.038, "tests_on_radicals": {"with s-like spin": {"all_electron_a_in_HSE06_MHz": -275, "VASP's_error_percent": {"HSE06": 3, "r²SCAN": 15, "PBEsol": 6}}, "with pure p spin": {"all_electron_a_in_HSE06_MHz": -58.8, "VASP's_error_percent": {"HSE06": 5, "r²SCAN": 69, "PBEsol": 19}}, "VASP's_error_in_b_in_HSE06_percent": 2}}, "¹⁴N": {"I": "1", "γ/2π_MHz/T": 3.078, "Q_barn": 0.02044, "natural_abundance_percent": 99.632, "tests_on_radicals": {"with s-like spin": {"all_electron_a_in_HSE06_MHz": 127, "VASP's_error_percent": {"HSE06": 2, "r²SCAN": 13, "PBEsol": 5}}, "with pure p spin": {"all_electron_a_in_HSE06_MHz": 26.2, "VASP's_error_percent": {"HSE06": 6, "r²SCAN": 67, "PBEsol": 22}}, "VASP's_error_in_b_in_HSE06_percent": 3}}, "²⁹Si": {"I": "1/2", "γ/2π_MHz/T": -8.465, "natural_abundance_percent": 4.6832, "tests_on_radicals": {"with s-like spin": {"all_electron_a_in_HSE06_MHz": -416, "VASP's_error_percent": {"HSE06": 1, "r²SCAN": -5, "PBEsol": 2}}, "with pure p spin": {"all_electron_a_in_HSE06_MHz": -145, "VASP's_error_percent": {"HSE06": 3, "r²SCAN": -15, "PBEsol": 8}}, "VASP's_error_in_b_in_HSE06_percent": -1}}}, "about_the_shells": "No symmetry was imposed on the runs. The approximate point group has those of the crystal's operations that keep the nearby atoms within 0.07 Å (0.2 Å in a flexible network, if its bonds match), and the main spins and their couplings within 15%, in HSE06 or on a mesh if one was run. Spins and tensors are averaged over it, since the supercell and its k-point often have less symmetry than the defect. Where they split like nuclei by more than that, the group found is too low. A shell is the nuclei of one element that lie about as far from the defect's middle and whose principal values match within about 5% of the largest, by symmetry or by chance. Its values are their mean, and its place, neighbours and axis are those of one of them. Only the defect's own atoms, those with the most spin and the most strongly coupled are given, and none that lies nearly as close to the defect's image in the next cell. The values are for one frozen structure, whose spin can be gathered on fewer atoms than ESR finds. A real centre that hops or tunnels between like distortions shows their average, and one on another of the host's sites may differ.", "approximate_point_group": "C1", "shells": [{"nucleus": "³¹P", "count": 1, "role": "the defect's own and the one with the most spin in HSE06", "place_Å": "-0.19 0.76 -0.35", "neighbours": "1 C at 1.71 Å, 1 O at 1.74 Å and 2 N at 1.74 to 1.86 Å", "spin_on_each_atom": {"HSE06": 0.454, "DD-PBE0": 0.459, "r²SCAN": 0.457, "PBEsol": 0.421}, "spin_in_its_sphere_in_HSE06": {"s": 0.141, "p": 0.166, "d": 0.025}, "isotropic_a_MHz": {"HSE06": 3169, "DD-PBE0": 3195, "r²SCAN": 3151, "PBEsol": 3023}, "axial_b_MHz": {"HSE06": 130, "DD-PBE0": 134, "r²SCAN": 129, "PBEsol": 111}, "principal_values_in_HSE06_MHz": [3430, 3060, 3018], "axis_of_b_in_HSE06": "0.56 -0.43 0.71"}, {"nucleus": "¹³C", "count": 1, "role": "the defect's own", "place_Å": "0.19 -0.76 0.35", "from_the_nearest_atom_with_the_most_spin_Å": 1.71, "neighbours": "1 P at 1.71 Å and 2 Si at 1.77 Å", "spin_on_each_atom": {"HSE06": 0.017, "DD-PBE0": 0.016, "r²SCAN": 0.013, "PBEsol": 0.021}, "spin_in_its_sphere_in_HSE06": {"s": 0.001, "p": 0.005}, "isotropic_a_MHz": {"HSE06": 6.65, "DD-PBE0": 5.88, "r²SCAN": 6.11, "PBEsol": 10.3}, "core's_part_of_a_in_HSE06_MHz": -0.97, "axial_b_MHz": {"HSE06": 1.74, "DD-PBE0": 1.71, "r²SCAN": 1.6, "PBEsol": 1.9}, "principal_values_in_HSE06_MHz": [10.1, 5.0, 4.81], "axis_of_b_in_HSE06": "0.73 -0.41 0.55"}, {"nucleus": "¹⁷O", "count": 1, "place_Å": "-1.72 1.12 0.40", "from_the_nearest_atom_with_the_most_spin_Å": 1.74, "neighbours": "1 Si at 1.63 Å and 1 P at 1.74 Å", "spin_on_each_atom": {"HSE06": 0.166, "DD-PBE0": 0.167, "r²SCAN": 0.164, "PBEsol": 0.158}, "spin_in_its_sphere_in_HSE06": {"s": 0.013, "p": 0.115}, "isotropic_a_MHz": {"HSE06": -121, "DD-PBE0": -124, "r²SCAN": -130, "PBEsol": -109}, "core's_part_of_a_in_HSE06_MHz": 19.4, "axial_b_MHz": {"HSE06": -25.4, "DD-PBE0": -25.8, "r²SCAN": -25.3, "PBEsol": -23.1}, "principal_values_in_HSE06_MHz": [-172, -96.5, -94.6], "axis_of_b_in_HSE06": "-0.53 0.05 0.84", "quadrupole_coupling_eQVzz/h_MHz": {"HSE06": -5.31, "DD-PBE0": -5.36, "r²SCAN": -5.09, "PBEsol": -4.99}, "η_in_HSE06": 0.79}, {"nucleus": "¹⁴N", "count": 1, "place_Å": "0.54 0.48 -2.04", "from_the_nearest_atom_with_the_most_spin_Å": 1.86, "neighbours": "2 Si at 1.68 to 1.70 Å and 1 P at 1.86 Å", "spin_on_each_atom": {"HSE06": 0.197, "DD-PBE0": 0.199, "r²SCAN": 0.195, "PBEsol": 0.189}, "spin_in_its_sphere_in_HSE06": {"s": 0.027, "p": 0.112}, "isotropic_a_MHz": {"HSE06": 81.3, "DD-PBE0": 82.6, "r²SCAN": 85.1, "PBEsol": 75.0}, "core's_part_of_a_in_HSE06_MHz": -7.53, "axial_b_MHz": {"HSE06": 8.81, "DD-PBE0": 8.93, "r²SCAN": 8.83, "PBEsol": 8.13}, "principal_values_in_HSE06_MHz": [98.9, 72.6, 72.3], "axis_of_b_in_HSE06": "0.70 -0.36 -0.61", "quadrupole_coupling_eQVzz/h_MHz": {"HSE06": -2.34, "DD-PBE0": -2.36, "r²SCAN": -2.24, "PBEsol": -2.17}, "η_in_HSE06": 0.49}, {"nucleus": "²⁹Si", "count": 1, "place_Å": "1.23 1.75 2.10", "from_the_nearest_atom_with_the_most_spin_Å": 3.0, "neighbours": "1 O at 1.63 Å and 3 N at 1.71 to 1.74 Å", "spin_on_each_atom": {"HSE06": 0.012, "DD-PBE0": 0.011, "r²SCAN": 0.012, "PBEsol": 0.014}, "spin_in_its_sphere_in_HSE06": {"s": 0.003, "p": 0.005, "d": 0.001}, "isotropic_a_MHz": {"HSE06": -26.3, "DD-PBE0": -25.2, "r²SCAN": -28.4, "PBEsol": -30.7}, "axial_b_MHz": {"HSE06": -1.9, "DD-PBE0": -1.86, "r²SCAN": -1.99, "PBEsol": -2.06}, "principal_values_in_HSE06_MHz": [-30.1, -24.6, -24.2], "axis_of_b_in_HSE06": "-0.23 -0.27 0.94"}, {"nucleus": "¹⁴N", "count": 1, "place_Å": "0.83 1.93 0.43", "from_the_nearest_atom_with_the_most_spin_Å": 1.74, "neighbours": "2 Si at 1.72 to 1.73 Å and 1 P at 1.74 Å", "spin_on_each_atom": {"HSE06": 0.041, "DD-PBE0": 0.04, "r²SCAN": 0.039, "PBEsol": 0.043}, "spin_in_its_sphere_in_HSE06": {"s": 0.007, "p": 0.016}, "isotropic_a_MHz": {"HSE06": 24.1, "DD-PBE0": 23.4, "r²SCAN": 26.3, "PBEsol": 26.8}, "core's_part_of_a_in_HSE06_MHz": -0.84, "axial_b_MHz": {"HSE06": 1.57, "DD-PBE0": 1.58, "r²SCAN": 1.5, "PBEsol": 1.53}, "principal_values_in_HSE06_MHz": [27.3, 22.6, 22.5], "axis_of_b_in_HSE06": "0.82 0.25 0.52", "quadrupole_coupling_eQVzz/h_MHz": {"HSE06": -2.98, "DD-PBE0": -3.01, "r²SCAN": -2.9, "PBEsol": -2.79}, "η_in_HSE06": 0.61}, {"nucleus": "²⁹Si", "count": 1, "place_Å": "-3.18 0.72 -0.21", "from_the_nearest_atom_with_the_most_spin_Å": 2.99, "neighbours": "1 O at 1.63 Å and 3 N at 1.73 to 1.75 Å", "spin_on_each_atom": {"HSE06": 0.006, "DD-PBE0": 0.005, "r²SCAN": 0.005, "PBEsol": 0.009}, "spin_in_its_sphere_in_HSE06": {"s": -0.001, "p": 0.001, "d": 0.002}, "isotropic_a_MHz": {"HSE06": 6.89, "DD-PBE0": 7.37, "r²SCAN": 6.42, "PBEsol": 5.11}, "axial_b_MHz": {"HSE06": -1.12, "DD-PBE0": -1.07, "r²SCAN": -1.17, "PBEsol": -1.32}, "principal_values_in_HSE06_MHz": [8.46, 7.56, 4.65], "axis_of_b_in_HSE06": "0.16 -0.01 0.99"}, {"nucleus": "¹⁷O", "count": 1, "place_Å": "2.91 1.54 -2.53", "from_the_nearest_atom_with_the_most_spin_Å": 3.87, "neighbours": "2 Si at 1.60 to 1.62 Å", "spin_on_each_atom": {"HSE06": 0.006, "DD-PBE0": 0.006, "r²SCAN": 0.007, "PBEsol": 0.008}, "spin_in_its_sphere_in_HSE06": {"s": 0.001, "p": 0.002}, "isotropic_a_MHz": {"HSE06": -6.69, "DD-PBE0": -6.36, "r²SCAN": -8.17, "PBEsol": -8.53}, "core's_part_of_a_in_HSE06_MHz": 0.27, "axial_b_MHz": {"HSE06": -0.58, "DD-PBE0": -0.58, "r²SCAN": -0.68, "PBEsol": -0.61}, "principal_values_in_HSE06_MHz": [-7.86, -6.26, -5.96], "axis_of_b_in_HSE06": "0.65 0.73 0.23", "quadrupole_coupling_eQVzz/h_MHz": {"HSE06": -5.22, "DD-PBE0": -5.25, "r²SCAN": -4.97, "PBEsol": -4.92}, "η_in_HSE06": 0.14}], "agreement_between_methods": {"about": "Each is against HSE06. The overlap is 1 − Σ|s − s′|/Σ(|s| + |s′|) over all atoms, and is 1 where their spins are the same. The counts and the mean are over the shells above that have a principal value of 5 MHz or more in HSE06, and the mean is of the changes' sizes, in the principal value whose axis lies nearest to that of HSE06's largest.", "DD-PBE0": {"overlap_of_the_atoms'_spins": 0.99, "shells_with_the_same_sign_of_a": "8 of 8", "same_strongest_shell": true, "mean_change_in_the_largest_principal_value_percent": 4}, "r²SCAN": {"overlap_of_the_atoms'_spins": 0.99, "shells_with_the_same_sign_of_a": "8 of 8", "same_strongest_shell": true, "mean_change_in_the_largest_principal_value_percent": 7}, "PBEsol": {"overlap_of_the_atoms'_spins": 0.95, "shells_with_the_same_sign_of_a": "8 of 8", "same_strongest_shell": true, "mean_change_in_the_largest_principal_value_percent": 16}}, "host_crystal": {"space_group": "Cmc2_1", "primitive_cell_Å": ["0.0000 0.0000 4.8559", "4.4423 2.7505 0.0000", "-4.4423 2.7505 0.0000"], "supercell_matrix": [[-2, 2, 1], [-2, -2, -1], [0, -2, 1]], "nearest_image_Å": 13.5}, "run_times": ["a rough start in PBEsol or PBEsol+U, an HSE06 relaxation, and the couplings in HSE06 and then in the three other methods, in VASP (160 atoms): 3,893 s on 16 vCPUs (AMD EPYC)."]}